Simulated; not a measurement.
{"formula": "C16H14S2", "space_group": "P-1", "property": "effective masses", "method": {"name": "r²SCAN+rVV10 without spin–orbit coupling or phonons, as the bare bands' conductivity masses, averaged over each edge's carriers at 300 K", "program": "The DFT code and BoltzTraP2 26.3.1"}, "notes": ["A carrier's mass is the harmonic mean over directions.", "The distance to the next band is the least at one k-point, among the states within 0.1 eV of the edge.", "Values are capped at 50 mₑ. A heavier mass is only rough, and the interpolation's noise can make it far too light.", "Coordinates of k are in the reciprocal axes of the conventional cell.", "The remaining notes are on the crystal's structure and ground state.", "In a crystal of molecules, the gap in r²SCAN+rVV10 was typically 35 to 45% narrower than by G₀W₀ in our tests."], "caution": "Some of these results are doubtful; see the notes after them.", "values": {"electron_mass_mₑ": 1.3, "electron_masses_by_direction_mₑ": {"along a": 0.46, "at 2° from b": 5.9, "at 2° from the normal to the ab plane": "over 50"}, "electron_density_of_states_mass_mₑ": 3.3, "effective_density_of_conduction_states_at_300_K_per_cm3": 1.5e+20, "conduction_bottom_at": "zone-boundary point k = (0.5, 0.5, 0.5)", "distance_to_the_next_conduction_band_eV": 0.0, "hole_mass_mₑ": 4.4, "hole_masses_by_direction_mₑ": {"at 5° from a": 1.9, "at 18° from [011]": 10, "at 21° from the normal to the ac plane": 20}, "hole_density_of_states_mass_mₑ": 4.0, "effective_density_of_valence_states_at_300_K_per_cm3": 2e+20, "valence_top_at": "zone-boundary point k = (0.5, 0.5, 0.5)", "distance_to_the_next_valence_band_eV": 0.13}, "structure": {"cell": {"a": 5.973, "b": 9.085, "c": 11.066, "alpha": 79.02, "beta": 77.1, "gamma": 89.62}, "sites": [["C", "2i", 0.0411, 0.0379, 0.1934], ["C", "2i", 0.0512, 0.054, 0.3308], ["C", "2i", 0.0861, 0.7939, 0.2414], ["C", "2i", 0.0947, 0.809, 0.379], ["C", "2i", 0.1166, 0.0871, 0.6154], ["C", "2i", 0.1254, 0.1031, 0.7527], ["C", "2i", 0.2168, 0.5009, 0.819], ["C", "2i", 0.2343, 0.5301, 0.6731], ["C", "2i", 0.2535, 0.9339, 0.1875], ["C", "2i", 0.2618, 0.9501, 0.3246], ["C", "2i", 0.3647, 0.6474, 0.802], ["C", "2i", 0.3832, 0.6775, 0.6553], ["C", "2i", 0.3934, 0.415, 0.3613], ["C", "2i", 0.4095, 0.444, 0.2155], ["C", "2i", 0.4406, 0.4096, 0.8021], ["C", "2i", 0.4579, 0.4378, 0.6559], ["H", "2i", 0.0387, 0.1597, 0.3642], ["H", "2i", 0.0611, 0.4701, 0.8926], ["H", "2i", 0.1019, 0.6908, 0.2046], ["H", "2i", 0.1167, 0.7167, 0.4536], ["H", "2i", 0.0907, 0.5191, 0.6292], ["H", "2i", 0.2652, 0.0961, 0.5364], ["H", "2i", 0.279, 0.1213, 0.786], ["H", "2i", 0.2376, 0.3808, 0.4341], ["H", "2i", 0.2697, 0.4304, 0.1696], ["H", "2i", 0.3606, 0.7857, 0.5977], ["H", "2i", 0.4003, 0.9447, 0.1075], ["H", "2i", 0.4181, 0.972, 0.3545], ["H", "2i", 0.4632, 0.3036, 0.862], ["H", "2i", 0.4943, 0.3528, 0.5975], ["S", "2i", 0.0231, 0.1837, 0.0644], ["S", "2i", 0.321, 0.7738, 0.9079]], "relaxed_in": "r²SCAN+rVV10", "starting_structure": "a measured one from the Crystallography Open Database"}, "ground_state": {"method": "r²SCAN+rVV10", "program": "dft", "energy_above_hull_meV_per_atom": 484, "magnetic_order": "none"}, "notes_on_the_results": {"notes": ["Electrons, whose edge lies at the zone-boundary point k = (0.5, 0.5, 0.5): 0.46 mₑ along a, 5.89 at 2° from b and 160 at 2° from the normal to the ab plane, with a harmonic mean of 1.28. Their density-of-states mass, with all bands and valleys, is 3.31 mₑ. At the edge's own wavevector, the next band lies 0.05 eV higher. Among the states within 0.1 eV of the edge, that vertical distance falls to zero.", "The remaining notes are on the crystal's structure and ground state.", "Its volume ends 7% smaller than in the measured structure from which it began. The calculation leaves out thermal and zero-point expansion."], "on_the_method": {"known_error": "We have no test on crystals of molecules or on bands as narrow as its holes', whose masses depend strongly on the functional, and whose real carriers often hop as small polarons."}}, "run_times": {"this_property": ["r²SCAN+rVV10 single point with band energies, 5 runs (64 atoms, 20 k-points): from 25 s (bands at 50 k-points) to 67 s (bands at 320 k-points) on 16 vCPUs (Intel Xeon), summing to 3.9 min.", "BoltzTraP2, band interpolation and Boltzmann transport (64 atoms, 6 bands, 462 irreducible k-points): 4 s on 4 vCPUs (AMD EPYC).", "Together these used 62 vCPU-minutes."]}}